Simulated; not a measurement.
{"material": "amorphous SiO₂/largely crystalline HfO₂ with an oxide layer of 75% Y and 25% Nb", "family": "dipole layers between amorphous silica and largely crystalline hafnia", "design": {"dopant": "Nb", "codopant": "Y", "share": 75}, "added_cations_1e14_per_cm2": {"Nb": 1.81, "Y": 5.44}, "method": "Learned potentials made this structure. NEP89 quenched the two films, and PET-MAD relaxed them, and then, with every mass set to 25 u, melted the middle of the stack at 5000 K, held it at 3200 K for 4.5 ps, cooled it to 1400 K in 9 ps and then to 100 K, and relaxed it. r²SCAN at 500 eV (PAW, Γ point, dipole correction) then relaxed it for up to 12 steps, towards 0.12 eV/Å. Atoms tagged 0 stayed where the potentials put them, and those tagged 2 moved as one body. The undoped stacks' and crystalline oxides' values were calculated beforehand in the DFT code, with the same PAW files. A threshold shift is the vacuum step of a blank, which is the same stack with a layer of HfO₂, less this stack's.", "check_against_measurements": "This method missed its check: for six elements, differences between mean shifts were 0.32 V off, where 0.25 was allowed and predicting no change gives 0.44. That supports a large change's direction, and not its size. The other quantities are unchecked. No measured shift was compared for Nb. Measured with Y alone, in other stacks: −0.14 V for 0.1 nm of its oxide, and −0.22 V for 0.7 nm (Zheng et al., IEEE Transactions on Electron Devices, 2022).", "limits": "There is no silicon channel, gate metal or fixed charge, and the layer was put at the interface by hand. The potentials have no explicit long-range electrostatics. PET-MAD's energies favour large dipoles more than r²SCAN's do, so it probably exaggerates differences between layers. The slab's free faces can set its gap. The melt's height is fixed by an assumed volume for each oxide, which the added thickness mostly repeats.", "note": "This is one small glass. Its step scatters from glass to glass by 0.6 to 1.2 V, depending on the layer, so only the mean of many is a prediction. A state's shares are as the DFT code divides it among the atoms, and another division would give other shares.", "zero_of_the_shifts": "The blank only adds HfO₂ to HfO₂, which should shift nothing, yet its vacuum step lies 0.26 ± 0.05 V from that of the stack with no layer, for an unknown cause. So the zero of these shifts is unsure by about that much, and those from the blank were mostly more negative than the measured ones.", "threshold_shift_of_all_cells_V": {"mean": -0.374, "standard_error": 0.071, "cells": 128, "mean_from_the_stack_with_no_layer": -0.109}, "r2SCAN": {"vacuum_step_hafnia_less_silica_eV": -1.373, "slab_gap_eV": 2.957, "highest_filled_state_shares": {"O": 0.92, "Si": 0.02, "Hf": 0.01, "Y": 0.05, "Nb": 0.0}, "lowest_empty_state_shares": {"O": 0.33, "Si": 0.0, "Hf": 0.04, "Y": 0.01, "Nb": 0.63}, "threshold_shift_V": -0.25, "largest_force_left_eV_per_angstrom": 0.599, "dopants": {"Nb": {"effective_coordination_number": 4.84, "oxygen_bond_angstrom": 1.95, "share_of_its_oxygens_on_Si": 0.1, "share_of_its_oxygens_on_Hf": 0.6}, "Y": {"effective_coordination_number": 4.68, "oxygen_bond_angstrom": 2.207, "share_of_its_oxygens_on_Si": 0.43, "share_of_its_oxygens_on_Hf": 0.48}}, "Si_O_Si_bridges": 43, "oxygens_on_one_Si": 11, "O_O_bonds": 0}, "structure_from_the_learned_potentials": {"cell_angstrom": [10.5, 10.5, 29.0], "elements": "O Si O Si O O O Si Si Si Si O O O O O O O Si O O O O O O O O Si Si O O O Si Si Si Si O O O O O Si O Si Si O O Si O O O Si Si Si O O Si O O O O O O O O O O Si Si O O Si O O O O Hf O Hf O Hf O O O O O O O Hf O O O O Hf O Hf Hf Hf Hf Hf O O O O O O O O Hf Hf O O O O O O O O Hf Hf O O Hf O Hf O O Hf O Hf O Hf O O Hf O Hf O Hf Hf O Hf O O O O O O O O O O O Y O Y Y O O Y Y Y O Nb O Nb", "tags": "1110001101110111100011001101110100101100111100011110000000010000010000011221121111111212211212212211222212111121112221121222222221121121221211221111111111111111111111", "positions_angstrom": [[0.134, 5.758, 12.324], [3.469, 5.088, 16.532], [7.025, 2.495, 10.072], [8.991, 2.382, 6.27], [5.299, 9.043, 7.169], [9.316, 6.219, 5.184], [3.237, 4.204, 17.908], [9.742, 1.332, 11.142], [4.609, 7.704, 7.752], [1.907, 3.062, 10.92], [7.419, 2.871, 11.636], [2.803, 1.742, 10.532], [9.418, 9.768, 7.531], [0.338, 2.532, 11.079], [6.881, 5.645, 9.555], [5.338, 6.151, 11.691], [4.265, 5.138, 9.548], [3.86, 3.095, 8.057], [1.38, 1.75, 6.628], [6.755, 5.609, 5.176], [2.682, 3.744, 12.141], [4.902, 7.583, 9.363], [10.026, 8.776, 5.182], [5.055, 3.831, 5.917], [8.368, 4.186, 11.787], [9.036, 1.0, 9.69], [8.08, 2.36, 7.623], [5.417, 6.16, 10.048], [0.917, 7.006, 13.043], [1.156, 8.194, 11.941], [10.437, 7.407, 7.381], [8.452, 1.642, 12.148], [5.292, 5.45, 5.85], [2.692, 6.386, 6.201], [2.569, 0.73, 9.309], [8.342, 5.941, 8.809], [8.313, 6.792, 11.998], [9.489, 5.537, 9.873], [0.071, 2.704, 6.542], [8.96, 0.892, 5.565], [1.935, 4.061, 9.612], [2.368, 2.759, 15.012], [2.364, 6.756, 13.736], [0.698, 9.289, 10.869], [9.948, 10.167, 6.033], [8.339, 5.241, 7.368], [8.464, 3.611, 5.35], [7.66, 1.496, 8.936], [10.43, 10.472, 11.671], [1.851, 9.917, 9.933], [4.824, 5.932, 16.68], [4.161, 2.634, 6.535], [5.199, 0.071, 7.684], [8.218, 5.172, 5.75], [0.951, 0.298, 6.03], [2.693, 2.35, 5.863], [10.4, 7.28, 5.75], [2.547, 5.174, 7.294], [3.906, 0.121, 8.662], [10.222, 8.567, 9.823], [8.208, 7.57, 8.65], [5.4, 6.366, 7.217], [3.919, 6.022, 5.166], [6.625, 0.3, 8.391], [1.715, 1.569, 8.192], [6.097, 2.875, 12.533], [4.995, 1.237, 6.558], [9.597, 8.398, 8.381], [3.162, 4.442, 8.621], [3.12, 7.67, 7.095], [1.366, 6.71, 5.349], [9.212, 5.561, 11.507], [3.706, 8.949, 15.303], [1.801, 9.736, 23.829], [1.802, 6.238, 23.834], [2.688, 0.817, 18.073], [4.254, 4.515, 19.733], [1.8, 2.736, 23.83], [6.645, 9.848, 18.342], [2.14, 6.089, 16.559], [3.954, 0.935, 19.77], [2.904, 2.746, 19.951], [7.902, 8.268, 17.828], [5.318, 6.343, 20.144], [0.121, 1.107, 18.133], [4.206, 4.488, 21.82], [10.486, 6.257, 20.157], [9.456, 4.494, 21.819], [2.952, 7.987, 23.405], [7.522, 6.083, 16.51], [0.073, 9.731, 20.055], [9.46, 7.986, 21.82], [6.336, 5.116, 14.31], [2.949, 0.986, 23.402], [6.727, 0.989, 22.017], [1.335, 6.346, 18.547], [0.366, 9.736, 22.3], [5.617, 6.238, 22.304], [3.969, 8.014, 19.722], [9.104, 7.975, 19.64], [9.453, 0.993, 21.817], [1.481, 4.488, 22.015], [9.492, 9.74, 23.768], [9.49, 2.74, 23.77], [0.443, 4.5, 18.311], [9.494, 6.238, 23.776], [8.055, 9.726, 19.918], [10.483, 7.879, 18.15], [1.348, 9.739, 18.405], [9.263, 4.411, 19.548], [6.731, 4.489, 22.014], [5.275, 1.029, 18.241], [0.116, 2.722, 20.13], [5.35, 9.742, 20.112], [4.202, 0.988, 21.82], [7.053, 6.238, 23.833], [4.243, 9.739, 23.778], [7.893, 0.986, 18.138], [6.704, 2.648, 18.446], [8.198, 0.988, 23.402], [2.837, 6.146, 19.829], [4.243, 6.235, 23.773], [8.202, 7.987, 23.404], [1.486, 7.987, 22.014], [2.949, 4.486, 23.404], [7.05, 2.74, 23.831], [6.733, 7.986, 22.016], [5.613, 2.739, 22.304], [7.052, 9.736, 23.83], [9.239, 0.992, 19.697], [8.098, 2.769, 19.98], [5.614, 9.737, 22.305], [8.017, 6.171, 19.349], [5.392, 8.061, 18.194], [0.364, 2.738, 22.301], [2.576, 8.079, 18.147], [8.2, 4.488, 23.403], [1.478, 0.987, 22.013], [1.529, 2.707, 18.52], [0.366, 6.239, 22.304], [5.394, 2.729, 20.153], [2.153, 7.886, 15.48], [4.208, 7.993, 21.823], [4.24, 2.737, 23.772], [3.297, 4.215, 15.124], [1.014, 2.547, 14.2], [1.668, 2.693, 16.512], [9.124, 0.221, 15.399], [3.569, 1.715, 14.786], [2.795, 9.728, 20.005], [6.25, 10.256, 16.262], [0.178, 7.634, 14.406], [8.516, 3.228, 14.883], [10.127, 2.057, 15.801], [5.959, 4.61, 18.523], [9.297, 8.619, 15.851], [7.278, 0.341, 14.483], [6.147, 2.894, 16.36], [1.024, 9.373, 16.353], [4.519, 4.318, 12.968], [4.12, 0.308, 16.266], [6.742, 7.027, 13.273], [7.604, 8.741, 14.281], [7.26, 4.216, 15.741], [8.34, 3.794, 17.644], [6.474, 6.455, 18.017]]}, "structure_after_r2SCAN": {"cell_angstrom": [10.5, 10.5, 29.0], "elements": "O Si O Si O O O Si Si Si Si O O O O O O O Si O O O O O O O O Si Si O O O Si Si Si Si O O O O O Si O Si Si O O Si O O O Si Si Si O O Si O O O O O O O O O O Si Si O O Si O O O O Hf O Hf O Hf O O O O O O O Hf O O O O Hf O Hf Hf Hf Hf Hf O O O O O O O O Hf Hf O O O O O O O O Hf Hf O O Hf O Hf O O Hf O Hf O Hf O O Hf O Hf O Hf Hf O Hf O O O O O O O O O O O Y O Y Y O O Y Y Y O Nb O Nb", "tags": "1110001101110111100011001101110100101100111100011110000000010000010000011221121111111212211212212211222212111121112221121222222221121121221211221111111111111111111111", "positions_angstrom": [[0.133, 5.771, 12.31], [3.108, 5.496, 15.83], [7.093, 2.479, 10.042], [8.991, 2.382, 6.27], [5.299, 9.043, 7.169], [9.316, 6.219, 5.184], [2.936, 4.544, 17.186], [9.792, 1.249, 11.034], [4.609, 7.704, 7.752], [1.809, 3.053, 10.879], [7.549, 2.795, 11.59], [2.815, 1.79, 10.535], [9.418, 9.768, 7.531], [0.279, 2.499, 10.779], [6.878, 5.634, 9.528], [5.26, 6.085, 11.604], [4.303, 5.098, 9.508], [3.86, 3.095, 8.057], [1.38, 1.75, 6.628], [6.755, 5.609, 5.176], [2.435, 3.748, 12.217], [4.887, 7.581, 9.352], [10.026, 8.776, 5.182], [5.055, 3.831, 5.917], [8.402, 4.143, 11.776], [9.023, 0.871, 9.637], [8.08, 2.36, 7.623], [5.418, 6.153, 9.996], [0.926, 7.093, 12.897], [1.27, 8.101, 11.673], [10.437, 7.407, 7.381], [8.571, 1.582, 12.078], [5.292, 5.45, 5.85], [2.692, 6.386, 6.201], [2.589, 0.766, 9.296], [8.342, 5.941, 8.809], [8.235, 6.724, 12.072], [9.47, 5.554, 9.895], [0.071, 2.704, 6.542], [8.96, 0.892, 5.565], [1.957, 4.113, 9.644], [2.166, 3.126, 13.974], [2.356, 7.076, 13.638], [0.749, 9.28, 10.775], [9.948, 10.167, 6.033], [8.339, 5.241, 7.368], [8.464, 3.611, 5.35], [7.682, 1.458, 8.905], [10.518, 10.444, 11.63], [1.862, 9.947, 9.848], [4.451, 6.394, 15.966], [4.161, 2.634, 6.535], [5.199, 0.071, 7.684], [8.218, 5.172, 5.75], [0.951, 0.298, 6.03], [2.693, 2.35, 5.863], [10.4, 7.28, 5.75], [2.547, 5.174, 7.294], [3.906, 0.121, 8.662], [10.192, 8.594, 9.809], [8.208, 7.57, 8.65], [5.4, 6.366, 7.217], [3.919, 6.022, 5.166], [6.625, 0.3, 8.391], [1.715, 1.569, 8.192], [6.251, 2.564, 12.503], [4.995, 1.237, 6.558], [9.597, 8.398, 8.381], [3.162, 4.442, 8.621], [3.12, 7.67, 7.095], [1.366, 6.71, 5.349], [9.187, 5.568, 11.53], [3.267, 9.732, 14.755], [1.389, 10.144, 23.156], [1.39, 6.646, 23.161], [2.324, 1.224, 17.44], [3.855, 4.931, 19.04], [1.387, 3.143, 23.157], [6.252, 10.242, 17.674], [1.766, 6.426, 16.015], [3.536, 1.348, 19.12], [2.478, 3.165, 19.214], [7.488, 8.613, 17.165], [4.91, 6.729, 19.498], [-0.211, 1.53, 17.446], [3.794, 4.896, 21.147], [10.085, 6.655, 19.493], [9.043, 4.901, 21.146], [2.54, 8.394, 22.732], [7.211, 6.457, 15.722], [-0.312, 10.161, 19.395], [9.047, 8.394, 21.147], [6.239, 4.967, 13.88], [2.536, 1.394, 22.729], [6.314, 1.396, 21.344], [0.923, 6.751, 17.867], [-0.046, 10.144, 21.627], [5.204, 6.645, 21.631], [3.614, 8.403, 19.035], [8.687, 8.354, 18.964], [9.04, 1.4, 21.144], [1.069, 4.896, 21.342], [9.08, 10.148, 23.095], [9.078, 3.148, 23.097], [0.09, 4.907, 17.617], [9.082, 6.646, 23.103], [7.682, 10.094, 19.244], [10.1, 8.296, 17.462], [0.959, 10.192, 17.773], [8.94, 4.804, 18.954], [6.318, 4.897, 21.341], [4.902, 1.475, 17.654], [-0.251, 3.13, 19.429], [4.947, 10.132, 19.435], [3.79, 1.395, 21.147], [6.641, 6.645, 23.16], [3.831, 10.146, 23.105], [7.503, 1.401, 17.557], [6.328, 3.049, 17.912], [7.785, 1.396, 22.729], [2.452, 6.58, 19.096], [3.831, 6.643, 23.1], [7.79, 8.395, 22.731], [1.074, 8.395, 21.341], [2.536, 4.893, 22.731], [6.638, 3.148, 23.158], [6.321, 8.394, 21.343], [5.2, 3.147, 21.631], [6.64, 10.144, 23.157], [8.88, 1.407, 19.031], [7.72, 3.167, 19.409], [5.202, 10.144, 21.632], [7.62, 6.569, 18.663], [5.04, 8.413, 17.535], [-0.049, 3.146, 21.628], [2.204, 8.53, 17.347], [7.788, 4.896, 22.73], [1.065, 1.395, 21.34], [1.21, 3.148, 17.675], [-0.047, 6.646, 21.631], [4.971, 3.159, 19.517], [1.932, 8.454, 15.15], [3.796, 8.401, 21.15], [3.828, 3.145, 23.099], [3.03, 4.596, 14.474], [0.868, 2.362, 13.393], [1.588, 2.882, 15.626], [8.6, 0.297, 14.938], [3.601, 2.29, 13.852], [2.403, 10.087, 19.327], [5.781, 10.618, 15.701], [0.056, 7.902, 14.058], [8.715, 3.346, 14.638], [10.213, 1.652, 15.02], [5.553, 5.011, 17.821], [8.875, 8.754, 15.264], [6.845, 0.515, 13.901], [6.059, 3.05, 15.788], [0.626, 10.021, 15.712], [4.628, 4.043, 12.769], [3.8, 1.085, 15.626], [6.499, 7.012, 13.18], [7.194, 8.922, 13.789], [7.338, 4.288, 15.307], [7.969, 4.3, 17.182], [6.126, 6.824, 17.239]]}, "run_times": ["melt and quench of 2 cells with the learned potential PET-MAD, 64 runs (166 atoms): 2,129 to 5,341 s each on 4 vCPUs (AMD EPYC, Intel Xeon).", "r²SCAN relaxation, 128 runs (166 atoms): 112 to 781 s each on 16 vCPUs (AMD EPYC, Intel Xeon).", "HSE06 single point, 4 runs (166 atoms): 390 to 720 s each on 16 vCPUs (AMD EPYC, Intel Xeon)."]}